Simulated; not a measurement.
{"formula": "U2Ni12P7", "space_group": "P-6", "property": "magnetic ground state among collinear orders", "method": {"name": "r²SCAN", "program": "dft", "known_error": "On compounds of Ce, Yb and the actinides in our tests, it told rightly whether a magnet has a net moment or is an antiferromagnet in 29 of 41, and gave moments to 30 of 43 that have no magnetic order. Its competing phases and elements may have used any of our builds. Put on one zero, their energies agreed within 0.13 meV per atom in nine of ten, but about one magnetic run in fifty ended in another state."}, "notes": ["The moments are spins alone, and a site's is that within a sphere whose radius is about 0.4 of its atom's shortest bond.", "A label such as U1 counts that element's sites, in the structure's order.", "The values with spin–orbit coupling rest on a further run, with no atom moved and the spins started along c. All the others leave it out. A small change in an actinide's spin doesn't show that the coupling matters little.", "A partly filled 5f shell has several states in r²SCAN, and a calculation can end in one that is up to 0.1 eV per atom above the lowest, with another gap and another ranking of the magnetic orders. In our tests, r²SCAN's volumes for metals with moments on uranium ran from 4% too small to 7% too large.", "The moments on uranium are the spins alone, without the orbital moment, which opposes the spin and is usually as large or larger. The real moments on uranium, and their order, may be quite different, and in many such metals they vanish.", "The fillings of the 5f orbitals in these states weren't compared, so some of the difference between them may not be a coupling of the spins.", "Plain r²SCAN's moments in the antiferromagnetic metals that we tested were about right where the measured ones are large, but 1 to 2 μB too high where those are about 2 μB or less. Plain r²SCAN also gives moments, small or large, to many metals that have no magnetic order.", "DFT can miss strong correlation in the 5f bands of uranium, so the real states at the Fermi level may be quite different."], "caution": "Some of these results are doubtful; see the notes after them.", "structure": {"cell": {"a": 9.038, "c": 3.671}, "sites": [["U", "1a", 0, 0, 0], ["U", "1d", "1/3", "2/3", 0.5], ["Ni", "3j", 0.0991, 0.3938, 0], ["Ni", "3j", 0.3943, 0.2114, 0], ["Ni", "3k", 0.0494, 0.7646, 0.5], ["Ni", "3k", 0.5474, 0.1212, 0.5], ["P", "1e", "2/3", "1/3", 0], ["P", "3j", 0.0715, 0.6292, 0], ["P", "3k", 0.2658, 0.0402, 0.5]], "relaxed_in": "r²SCAN", "starting_structure": "a calculated one from the Materials Project"}, "values": {"magnetic_order": "antiferromagnetic", "kind_of_order_is_decided_in_this_method": false, "net_moment_μB_per_formula_unit": 0.0, "site_moments_μB": {"U1": [2.07, -2.07], "U2": [2.08, -2.08], "Ni1": [0.13, -0.13, 0.0], "Ni2": 0.0, "Ni3": [0.18, -0.18, 0.06, -0.06, 0.02, -0.02], "Ni4": [0.06, -0.06, 0.0]}, "with_spin_orbit": {"sizes_of_spin_moments_μB": {"U": 1.86, "Ni": {"from": 0.0, "to": 0.16}}}, "without_it_on_the_same_k_points": {"sizes_of_spin_moments_μB": {"U": 2.08, "Ni": {"from": 0.01, "to": 0.18}}}, "list_of_orders": [{"order": "the ground state's order (spins opposed in none of the U1–U1 pairs at 3.67 Å and 2/3 of the U1–U2 pairs at 5.53 Å)", "energy_meV_per_magnetic_atom": -33}, {"order": "spins opposed in none of the U1–U1 pairs at 3.67 Å and 1/3 of the U1–U2 pairs at 5.53 Å", "energy_meV_per_magnetic_atom": -32}, {"order": "spins opposed in none of the U1–U1 pairs at 3.67 Å and all of the U1–U2 pairs at 5.53 Å", "energy_meV_per_magnetic_atom": -7.2}, {"order": "spins opposed in all of the U1–U1 pairs at 3.67 Å and half of the U1–U2 pairs at 5.53 Å", "energy_meV_per_magnetic_atom": -5.8}, {"order": "parallel spins", "energy_meV_per_magnetic_atom": 0}]}, "ground_state": {"method": "r²SCAN", "program": "dft", "energy_above_hull_meV_per_atom": 9}, "notes_on_the_results": {"notes": ["By their coarse meshes of k-points, the list's energies can be several meV off.", "The magnetic order is undecided, since a further order might lie lower by a rougher run, and the search that included it couldn't be completed. The values are for the lowest of the others. Spins are parallel out to 3.67 Å, and opposed in 2/3 of the U1–U2 pairs at 5.53 Å and in none of the U1–U1 pairs at 7.34 Å. The spins form alternating (110) layers, 4.5 Å apart.", "This is the lowest state found from six collinear starts. The list's distances and energies, per U, are from rougher runs with fewer k-points, on the structure relaxed from parallel spins. With the two compared states relaxed and with the full k-points, this state lies 55 meV per U below parallel spins. The list leaves out the state without moments, which lies at +594.", "In its magnetic order, a distortion strains the crystal by up to 0.7% and shifts atoms by up to 0.03 Å, which is averaged out in the structure that is given."]}}